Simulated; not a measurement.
{"formula": "Cu3(SeO3)2Cl2", "space_group": "C2/m", "property": "band gap and magnetic moments under pressure", "method": {"name": "r²SCAN+rVV10, from cells of slightly less and more volume with the shape and atoms relaxed, at 0 K", "program": "dft", "known_error": "In our tests of r²SCAN on nine mostly stiff crystals without moments, the gap's dE/d ln V was on average 1.0 eV from the measured one and its dE/dP 7 meV per GPa, though a soft crystal's error per GPa can be many times that, and those tests say nothing of a magnet's slopes."}, "notes": ["Its molecules, chains or layers are only weakly bound to one another, so the modulus, and any slope per GPa, is rough.", "The remaining notes are on the crystal's structure and ground state.", "r²SCAN binds monovalent Cu in oxides too weakly against divalent Cu and the metal, by about 0.1 eV for each Cu atom in our test against measurement. So it makes Cu₂O unstable against CuO and Cu, though the real one is stable. r²SCAN binds monovalent Cu in halides too weakly against divalent Cu and the metal, by 0.3 to 0.5 eV for each Cu atom in our tests against measurement. So it makes the real CuCl, CuBr and CuI unstable, and halides with less Cu too stable.", "Without a U, the gap in r²SCAN+rVV10 of a compound with moments on an open d shell can be several times too narrow.", "r²SCAN+rVV10 can choose the wrong magnetic order, or give one to a crystal that really has none."], "structure": {"cell": {"a": 8.96, "b": 6.164, "c": 7.545, "beta": 110.69}, "sites": [["Cu", "2a", 0, 0, 0], ["Cu", "4i", 0.4154, 0, 0.1645], ["Se", "4i", 0.1601, 0, 0.7353], ["Cl", "4i", 0.2904, 0, 0.3722], ["O", "4i", 0.3539, 0, 0.8675], ["O", "8j", 0.0821, 0.1913, 0.8524]], "relaxed_in": "r²SCAN+rVV10", "starting_structure": "a measured one from the Crystallography Open Database"}, "values": {"gap_slope_with_pressure_meV_per_GPa": -99.8, "gap_slope_with_log_volume_eV": 2.43, "least_direct_gap_slope_with_log_volume_eV": 2.74, "log_moment_slope_with_log_volume": 0.0, "hydrostatic_bulk_modulus_GPa": 24.3}, "ground_state": {"method": "r²SCAN+rVV10", "program": "dft", "energy_above_hull_meV_per_atom": 1, "band_gap_eV": 1.0, "magnetic_order": "antiferromagnetic"}, "notes_on_the_results": {"notes": ["With 2% less and more volume (steps of 0.02 in ln V), and the shape and atoms relaxed, in the same magnetic order, the pressure changes by +0.55 and −0.42 GPa, which is a bulk modulus of 24.3 GPa. Each 1% of volume changes a by 0.16%, b by 0.07% and c by 0.55%, and the angles too.", "The r²SCAN+rVV10 gap changes by −51 meV when squeezed and by +46 meV when stretched, so dE/d ln V is 2.43 eV and dE/dP is −99.8 meV per GPa.", "The least direct gap changes by −54 meV when squeezed and by +56 meV when stretched, so its dE/d ln V is 2.74 eV and its dE/dP is −112.8 meV per GPa.", "The integral of the spin density's size, which is 0.20 μB per atom, changes by 0.00% when squeezed and by 0.00% when stretched, so d ln m/d ln V is 0.00."]}, "run_times": {"this_property": ["r²SCAN+rVV10 relaxation in a fixed cell, 7 runs (26 atoms, 100 k-points, spin-polarised): from 26 s (2 steps) to 80 s (7 steps) on 16 vCPUs (AMD EPYC), summing to 6.0 min.", "r²SCAN+rVV10 single point with band energies, 3 runs (26 atoms, 100 k-points, spin-polarised): from 35 s (bands at 51 k-points) to 42 s (bands at 38 k-points) on 16 vCPUs (AMD EPYC), summing to 1.9 min.", "Together these used 2.1 vCPU-hours."]}}